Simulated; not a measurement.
{"formula": "ScRuGe", "space_group": "P-62m", "property": "optical response and colour of a metal", "method": {"name": "r²SCAN", "program": "dft", "known_error": "In our tests on 21 metals, its reflectance near 633 nm missed the measured one by 4 percentage points in the median, but by 19 to 28 in copper, TiN and AuAl₂, and in an earlier test by 38 in VN."}, "notes": ["The spectrum is that of independent particles, without local fields or spin–orbit coupling. The free electrons' damping isn't calculated, but taken as 0.1 eV. The transitions between bands are smeared by 0.1 eV, and their lifetimes, which would smooth peaks and dips, are left out.", "A reflectance is a flat surface's at normal incidence, and the colour is that of its mirror reflection in daylight. They and ε are means over polarisations. The film is free-standing and has that mean ε, and the sunlight is AM1.5G. The sphere is far smaller than the wavelength, and a value for a range is a mean over photon energy. The dip is the lowest clear local minimum from 390 to 750 nm, and its place is only rough.", "The lowest plasmon is taken as the first energy at which ε₁ rises through zero with an ε₂ under 2, or under 5 if that zero is sharp. The strongest peak of energy loss can lie far higher. Over 8 eV ε₁ often grazes zero, so the plasmon can be many eV wide, and another zero could have counted. Its energy hasn't been tested against measurement."], "caution": "Some of these results are doubtful; see the notes after them.", "structure": {"cell": {"a": 6.958, "c": 3.457}, "sites": [["Sc", "3f", 0.4006, 0, 0], ["Ru", "3g", 0.7476, 0, 0.5], ["Ge", "1a", 0, 0, 0], ["Ge", "2d", "1/3", "2/3", 0.5]], "relaxed_in": "r²SCAN", "starting_structure": "a calculated one from the Materials Project"}, "values": {"unscreened_plasma_energy_of_free_electrons_eV": 2.86, "least_unscreened_plasma_energy_over_polarisations_eV": 0.66, "polarisation_of_plasmon_and_onset": "along c", "lowest_plasmon_eV": 19.19, "interband_onset_eV": null, "reflectance_percent": {"450 nm": 49, "550 nm": 45, "633 nm": 54, "650 nm": 55}, "permittivity_at_633_nm": {"ε1": 4.7, "ε2": 22}, "dip_in_reflectance": {"wavelength_nm": 540, "reflectance_percent": 45}, "interband_ε2": {"0.5 eV": 3.7, "0.75 eV": 17, "1 eV": 23, "1.25 eV": 19, "1.5 eV": 24, "2 eV": 20, "3 eV": 21, "5 eV": 7.8}, "colour_CIELAB": {"L*": 75, "a*": 5, "b*": -1, "C*": 5}, "sunlight_absorbed_by_an_opaque_piece_percent": 46, "daylight_through_a_10_nm_film_percent": 26, "width_of_hyperbolic_range_eV": 0.26, "absorption_of_a_small_sphere_in_water_um2_per_um3": {"400 to 700 nm": 11, "700 to 1350 nm": 3.2}, "mean_interband_ε2_from_800_to_2500_nm": 19}, "ground_state": {"method": "r²SCAN", "program": "dft", "energy_above_hull_meV_per_atom": 0, "magnetic_order": "none"}, "notes_on_the_results": {"notes": ["The free electrons' plasma energy is 2.86 eV (0.7 across c and 4.9 along c). The plasmon is given for light polarised along c, where the crystal conducts best. That polarisation's ε₁ first rises through zero at 0.63 eV, but with an ε₂ of 20 that is too damped to count as a plasmon. The lowest zero that is sharp, or has little loss, is the plasmon at 19.19 eV. By axis, the lowest plasmons are: 7.48 eV (a zero at 5.30 eV is too damped) across c and none under 8 eV (a zero at 0.63 eV is too damped) along c.", "Up to 8 eV, the mean ε₂ of the transitions between bands has local peaks of 29 at 0.9 eV, 27 at 1.7 eV and 22 at 3.1 eV. For light polarised along c, the ε₂ of the transitions between bands is already over 1 at 0.3 eV, the lowest energy that is looked at, so no onset is given. A clear window, in which it stays under 1 just above the plasmon, is looked for only where the plasmon lies under 5 eV.", "At 633 nm, by axis, ε is 9.9 + 24i across c and −5.5 + 17i along c. Depending on the polarisation, it reflects 52% across c and 58% along c, a contrast of 6 points.", "Between 0.5 and 5 eV, a small sphere of it in water absorbs with its most prominent peak at 2.20 eV, where its cross-section for each volume is 12 μm² per μm³ and ε is −2.6 + 9.9i for the polarisation that absorbs most. By 5 eV that cross-section has risen further, to 66. The sphere's plasmon needs ε₁ near −3.5 and a small ε₂.", "From 0.3 eV, the lowest energy that is looked at, to 0.56 eV the crystal is hyperbolic: ε₁ is negative for one polarisation and positive for another, and in both larger in size than ε₂. The loss matters least at 0.38 eV, where ε is 19 + 7.4i across c and −112 + 45i along c. Its upper end is set by the negative ε₁, where ε is −18 + 20i along c.", "Its free electrons move almost only along one direction. Such a metal often opens a gap by a Peierls distortion, which needs a larger cell or less symmetry than the relaxation allows."]}, "run_times": {"this_property": ["r²SCAN single point with independent-particle optics (9 atoms, 637 k-points, 74 empty bands): 19 min on 4 vCPUs (AMD EPYC)."]}}